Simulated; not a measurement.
{"formula": "LiRaBiSe3", "space_group": "P2_1/m", "property": "Bader charges", "method": {"name": "r²SCAN+rVV10, with Bader's analysis of the density", "program": "our DFT code", "known_error": "In our tests on over 100 crystals, our DFT code's and VASP's mean charges of an element differed by 0.01 e in the median, and by about 0.3 e at most, in perchlorates, where our DFT code's match a calculation with all the electrons."}, "notes": ["Sites are numbered by element in the order of the structure's list, and are given only where an element's atoms differ by 0.05 e or more.", "A Bader charge is not an oxidation state: in a salt it's usually smaller, and in an alloy it also counts how the atoms share the space.", "Our own script averages the atoms' charges, and gives any maximum of the density on a bond between two like atoms of a non-metal or metalloid to those atoms.", "The values leave out spin–orbit coupling.", "The remaining notes are on the crystal's structure and ground state.", "Nearly all the compounds of Ra from which the hull is built are copies of like elements' compounds, so a missing competing phase is likelier than usual.", "Without spin–orbit coupling, the gap in r²SCAN+rVV10 of a compound of Pb, Bi or Po can be far wider than the real one, as it is in PbTe and Bi₂Te₃.", "With spin–orbit coupling a gap in r²SCAN+rVV10 is usually too narrow, so it needn't be nearer the real one than the gap without."], "structure": {"cell": {"a": 8.962, "b": 4.34, "c": 9.427, "beta": 105.87}, "sites": [["Li", "2e", 0.0886, 0.25, 0.095], ["Ra", "2e", 0.2009, 0.25, 0.7495], ["Bi", "2e", 0.6747, 0.25, 0.6556], ["Se", "2e", 0.1088, 0.25, 0.3719], ["Se", "2e", 0.546, 0.25, 0.3294], ["Se", "2e", 0.7957, 0.25, 0.9737]], "relaxed_in": "r²SCAN+rVV10", "starting_structure": "a guess, made by putting other elements into another crystal's structure, with its cell estimated from like compounds, by learned potentials and a fit to DFT's volumes"}, "values": {"mean_charges_e": {"Li": 0.87, "Ra": 1.5, "Bi": 1.19, "Se": -1.18}, "charges_of_unlike_sites_e": {"Se1": -1.16, "Se2": -1.01, "Se3": -1.38}, "mean_basin_volumes_Å3": {"Li": 3.6, "Ra": 32.1, "Bi": 23.8, "Se": 38.2}}, "ground_state": {"method": "r²SCAN+rVV10", "program": "our DFT code", "energy_above_hull_meV_per_atom": 0, "magnetic_order": "none"}, "run_times": {"this_property": ["Our DFT code, r²SCAN+rVV10 single point with Bader charges (12 atoms, 120 k-points): 22 s on 16 vCPUs (Intel Xeon)."]}}